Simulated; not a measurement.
{"property": "capture of carriers at a defect's level", "host": "4H-SiC", "formula": "SiC", "space_group": "P6_3mc", "defect": "F on a site of C next to a vacancy of Si", "symbol": "F_C–v_Si", "level": "(+2/+1)", "lies_on": "the hexagonal site of Si and the quasi-cubic site of C", "series": ["Capture at the levels of F_C–v_Si in 4H-SiC", "Capture at the (+2/+1) level of F_C in 4H-SiC, alone and with a neighbouring defect", "Capture at the (+2/+1) level of v_Si in 4H-SiC, alone and with a neighbouring defect"], "method": "Every value is calculated by DFT, and not measured, in our plane-wave PAW DFT code. Each is under its method's name: the screened hybrid HSE06; DD-r²SCAN, which is r²SCAN with a share of 1/ε∞ = 0.151 of unscreened exact exchange; the middle-range hybrid HISS; or plain r²SCAN, whose gap is too narrow. The cell has 160 sites, on r²SCAN's lattice, with a shifted 2×2×2 k-mesh and smooth cutoffs centred on 510 eV (HSE06 and HISS) and 570 eV (DD-r²SCAN and r²SCAN). Each charge's start came from a search of many sites, shapes and spins in r²SCAN and HSE06, on an earlier build. HSE06 relaxed those starts. To find two states that a downhill path joins, one charge's structure is then given the other charge and relaxed. Each method relaxed both states at those spins, and followed each along the line through the minima, with closed shells kept unpolarised. Lower electronic states were searched for at both minima's structures, and not at the other points. The points take a looser SCF tolerance than the default, which moved a test's energy by under 0.2 meV. Where the carrier leaves its orbital on the defect, the difference of the two curves is extended as a straight line. Levels have Kumagai and Oba's correction (Phys. Rev. B 89, 195205), and count from that method's own band edges. The ions beyond the cell are added, as a second vibration that a point charge displaces, to the relaxation energies, Huang–Rhys factors, light, barriers and cross-sections. Cross-sections follow Alkauskas, Yan and Van de Walle (Phys. Rev. B 90, 075202), on each method's anharmonic curves. All take HSE06's electron–phonon coupling with the bands within 26 meV of the edge, uncorrected for the cell's charge, and a point charge's Sommerfeld factor at HSE06's harmonic mean mass. That analysis is by our own code. There is no spin–orbit coupling, dispersion term, vibrational entropy or narrowing of the gap by vibrations.", "lab_check": {"result": "This kind missed most of the marks that were set before it was compared with measurements. Only its levels passed. The figures are HSE06's, mostly for Si, Ge and GaN, and no gate oxide or silicon nitride was checked.", "levels": "Passed in HSE06 and DD-r²SCAN, and missed in the other two. 55 of 57 were found, and missed by 0.13 eV on average (10% of the gap), and by up to 0.67. DD-r²SCAN's missed by 0.13, HISS's by 0.18 and r²SCAN's by 0.28. Differences within a host missed by 0.14 eV, which is 90% of their mean size, though those over 0.2 eV had the right sign in 93% of pairs. The only three in oxides (Ga₂O₃ and ZnO) were all about 0.4 eV too shallow (34 to 71% of their depth). HSE06's gaps of GaN and AlN are 8% too narrow, and the other hybrids' 5 to 16% too wide. Oxides' gaps may be further off.", "relaxation_energies": "Missed. 20 were too large by 0.17 eV on average (53% of the measured mean), as an offset and not a factor, and the other hybrids' were larger still. In GaN about 0.07 eV of that comes from how the measured ones are defined. Changes within a host were good to 28%, and those over 0.1 eV had the right sign in 96% of pairs. Ten phonon energies were 37% too low, largely as they leave out the ions beyond the cell.", "light": "Missed. All 16 energies were too low, by 0.45 eV on average (17%; DD-r²SCAN's missed by 12% and HISS's by 11%) and by up to 1.3 in ZnO, though changes over 0.2 eV within a host all had the right sign. Ten widths in GaN were within 11% on average, but their order was unreliable.", "cross_sections": "Missed badly. 30 of 44 got a value. The 16 that release under three times their relaxation energy were off by a median factor of 10, and by up to 10⁵. The other 14 were off by a median factor of about 6,000, and by up to 10¹⁰ or more, nearly all too low, as were all 7 at attractive centres.", "barriers": "Missed. The cross-sections' own had a value for only 11, which missed by 0.02 eV on average, or as much as their size. Of the 16 classical barriers on the curves, 8 were under 0.1 eV, and the rest were 0.12 to 2.3 eV. So a high barrier or a small cross-section here doesn't show that the real capture is slow."}, "known_error": "A random sample, of 69 levels of 25 defects, was repeated in HSE06 in a cell about twice as large, at one k-point. In gaps over 2 eV the levels moved by 0.3% of the gap on average, the relaxation energies by 1.5% of their mean and the barriers by 5% of theirs. In narrower gaps those were 1.3%, 7% and 27%, the last mostly in a few cases. Cross-sections typically moved under twofold, but at worst by over 10⁵ (in Ge). By the later, fuller set of those repeats, about one in nine distances between the minima, and one in seven Huang–Rhys factors, moved by 10% or more. Searching 26 crossings in all coordinates changed their barriers by about 20% of their mean, and lowered 5 by over 0.1 eV. In a small cell, VASP's HSE06 repeated 172 sums of the two relaxation energies to 0.3% of their mean in the wider gaps, and to 0.5% in the narrower. In one more it ended in another electronic state, and was 55% higher. A barrier that rests on an extended curve is rough. Searching 61 defects again, with three times the random moves, found a lower state at 7 of their 183 stable charges (4%).", "definitions": "Q is the mass-weighted distance along the straight line from the higher charge's minimum (x = 0) to the lower's (x = 1). A charge's relaxation energy is its energy at the other's structure above its own minimum. Its phonon energy is from the cell's curvature along Q about that minimum, and its Huang–Rhys factor counts the phonons in its relaxation. A barrier on the curves is the least classical energy at which the two states meet, with the carrier at its band's edge. Tunnelling or a crossing off the line can make a real activation energy far lower, and a repulsive centre's field adds to it. Marcus's is (released − λ)²/4λ, for the mean relaxation energy λ, where the two are within twofold. A capture is inverted if it releases more than the final charge's relaxation energy. Light's energies are vertical ones, between the level and that band's edge. They're given where they lie in the gap and both charges keep the carrier on the defect, and don't show that it glows. A width is at half height, for a Gaussian. It takes one vibration along the line for all those in the cell, and so is narrower than they would give wherever soft and stiff ones both take part. A cross-section is for direct capture by many phonons alone, into one final structure, and is the coefficient over √(3kT/m), with the density-of-states mass. It leaves out capture through excited or hydrogen-like states, other vibrations, Auger capture and light, so a real one can be far larger. The carrier is taken to be in its band, though many oxides trap holes by themselves. A host's atom between the sites, with an empty site beside it, has sometimes just swung aside by about 1 Å, with its bonds whole. A small v is a vacancy.", "notes_with_values_in_HSE06_unless_they_name_another_method": ["Some of these results are doubtful; see the notes after them."], "band_gap_eV": {"HSE06": 3.14, "DD-r²SCAN": 3.5, "HISS": 3.68, "r²SCAN": 2.61}, "level_above_valence_band_eV": {"HSE06": 0.75, "DD-r²SCAN": 0.95, "HISS": 1.24, "r²SCAN": 0.34}, "distance_between_the_minima_u½Å": {"HSE06": 0.75, "DD-r²SCAN": 0.73, "HISS": 0.76, "r²SCAN": 0.68}, "longest_move_of_an_atom_Å": {"HSE06": 0.08, "DD-r²SCAN": 0.07, "HISS": 0.07, "r²SCAN": 0.07}, "part_of_each_relaxation_energy_from_ions_beyond_the_cell_eV": 0.09, "states": [{"charge": 2, "net_spin_μB": 1, "structure_in_HSE06": "One F lies 0.32 Å from a 4-fold site of C, with 2 Si at 1.89 Å. A 4-fold site of Si is empty, 2.11 Å from the F.", "relaxation_energy_eV": {"HSE06": 0.27, "DD-r²SCAN": 0.28, "HISS": 0.3, "r²SCAN": 0.25}, "phonon_energy_meV": {"HSE06": 53, "DD-r²SCAN": 54, "HISS": 55, "r²SCAN": 54}, "Huang_Rhys_factor": {"HSE06": 4.2, "DD-r²SCAN": 4.2, "HISS": 4.6, "r²SCAN": 3.7}}, {"charge": 1, "net_spin_μB": 2, "structure_in_HSE06": "One F lies 0.33 Å from a 4-fold site of C, with 2 Si at 1.88 to 1.89 Å. A 4-fold site of Si is empty, 2.13 Å from the F.", "relaxation_energy_eV": {"HSE06": 0.27, "DD-r²SCAN": 0.28, "HISS": 0.3, "r²SCAN": 0.25}, "phonon_energy_meV": {"HSE06": 53, "DD-r²SCAN": 54, "HISS": 55, "r²SCAN": 55}, "Huang_Rhys_factor": {"HSE06": 4.3, "DD-r²SCAN": 4.2, "HISS": 4.5, "r²SCAN": 3.7}}], "electron_capture": {"reaction": "F_C–v_Si(+2) + e⁻ → F_C–v_Si(+1)", "centre": "attractive", "energy_released_eV": {"HSE06": 2.4, "DD-r²SCAN": 2.55, "HISS": 2.44, "r²SCAN": 2.27}, "barrier_on_the_curves_eV": {"HSE06": "over 2.5", "DD-r²SCAN": "over 2.5", "HISS": "over 2.5", "r²SCAN": "over 2.5"}, "Marcus's_barrier_eV": {"HSE06": "over 2.5", "DD-r²SCAN": "over 2.5", "HISS": "over 2.5", "r²SCAN": "over 2.5"}, "emitted_light_eV": {"HSE06": 2.12, "DD-r²SCAN": 2.27, "HISS": 2.14, "r²SCAN": 2.02}, "its_width_at_0_K_eV": {"HSE06": 0.34, "DD-r²SCAN": 0.34, "HISS": 0.35, "r²SCAN": 0.33}, "absorbed_light_that_frees_the_carrier_eV": {"HSE06": 2.67, "DD-r²SCAN": 2.83, "HISS": 2.74, "r²SCAN": 2.52}, "doubts_on_the_cross_section": "In HSE06 the capture releases over three times its relaxation energy, where one vibration gives far too little, and other routes usually take over. An attractive centre often captures much faster through its hydrogen-like states.", "direct_multiphonon_cross_section_at_300_K_cm²": {"HSE06": "under 1e-24", "DD-r²SCAN": "under 1e-24", "HISS": "under 1e-24", "r²SCAN": "under 1e-24"}, "in_HSE06": {"coupling_eV_per_u½Å": 0.023, "coupling_taken_at": "F_C–v_Si(+2)", "Sommerfeld_factor_at_300_K": 19.0}}, "hole_capture": {"reaction": "F_C–v_Si(+1) + h⁺ → F_C–v_Si(+2)", "centre": "repulsive", "energy_released_eV": {"HSE06": 0.75, "DD-r²SCAN": 0.95, "HISS": 1.24, "r²SCAN": 0.34}, "barrier_on_the_curves_eV": {"r²SCAN": 0.01}, "Marcus's_barrier_eV": {"HSE06": 0.2, "DD-r²SCAN": 0.4, "HISS": 0.75, "r²SCAN": 0.01}, "emitted_light_eV": {"HSE06": 0.47, "DD-r²SCAN": 0.67, "HISS": 0.94, "r²SCAN": 0.09}, "its_width_at_0_K_eV": {"HSE06": 0.34, "DD-r²SCAN": 0.34, "HISS": 0.35}, "absorbed_light_that_frees_the_carrier_eV": {"HSE06": 1.02, "DD-r²SCAN": 1.23, "HISS": 1.54, "r²SCAN": 0.59}, "direct_multiphonon_cross_section_at_300_K_cm²": {"HSE06": 5e-19, "DD-r²SCAN": 4.2e-20, "HISS": 9.9e-22, "r²SCAN": 7.5e-18}, "its_range_among_the_hybrids_in_decades": 2.7, "in_HSE06": {"coupling_eV_per_u½Å": 0.035, "coupling_taken_at": "F_C–v_Si(+2)", "Sommerfeld_factor_at_300_K": 0.0028, "coefficient_at_300_K_cm³_per_s": 4.6e-12, "cross_section_cm²": {"150 K": 6.6e-20, "450 K": 1.6e-18}, "its_activation_energy_near_300_K_eV": 0.07}}, "agreement_between_methods": {"the_level_lies": {"in the gap's lower half": "HSE06, DD-r²SCAN, HISS and r²SCAN"}, "the_lower_barrier_on_the_curves_is": {"the hole's": "HSE06, DD-r²SCAN, HISS and r²SCAN"}, "the_electron's_capture_is": {"inverted": "HSE06, DD-r²SCAN, HISS and r²SCAN"}, "the_hole's_capture_is": {"inverted": "HSE06, DD-r²SCAN, HISS and r²SCAN"}, "range_of_λ_among_the_hybrids_as_percent_of_its_mean": 8}, "atoms_in_HSE06": {"bonds_and_near_distances_that_change_most_Å_from_+2_to_+1": ["C2–C3 3.430 → 3.302", "C1–C2 3.376 → 3.277", "C1–C3 3.396 → 3.301", "Si4–C1 1.851 → 1.828", "Si7–C1 1.853 → 1.831", "Si5–C3 1.852 → 1.832", "Si6–C1 1.852 → 1.832", "Si3–C2 1.847 → 1.829", "Si8–C2 1.849 → 1.833"], "shortest_distances_between_a_vacancy's_neighbours_Å": ["C–F 3.29 → 3.27 (3.09 in the perfect crystal)", "C–C 3.38 → 3.28 (3.08 in the perfect crystal)", "C–C 3.40 → 3.30 (3.09 in the perfect crystal)", "C–C 3.43 → 3.30 (3.09 in the perfect crystal)", "C–F 3.48 → 3.45 (3.08 in the perfect crystal)", "C–F 3.50 → 3.46 (3.08 in the perfect crystal)"], "columns": "atom | place at x = 0, in Å from the defect's middle | move to x = 1, in Å | moments at x = 0 and 1, in μB | Bader charges likewise", "nearest_atoms": ["F1 | 0.89 -0.51 -0.23 | 0.02 -0.01 -0.02 | 0.00 0.00 | -0.93 -0.94", "Si1 | 0.67 -2.31 0.31 | -0.01 0.00 0.00 | 0.00 0.00 | 2.91 2.91", "Si2 | 2.34 0.57 0.31 | -0.01 0.00 0.00 | 0.00 0.00 | 2.91 2.91", "C1 | -0.90 2.46 -0.46 | 0.00 -0.05 0.02 | -0.53 0.42 | -2.23 -2.42", "C2 | -2.60 -0.46 -0.47 | 0.06 0.03 0.04 | 0.57 0.43 | -2.25 -2.41", "C3 | -0.89 0.52 2.33 | -0.01 -0.01 -0.07 | 0.58 0.45 | -2.24 -2.40", "Si3 | -2.43 -2.15 0.25 | 0.00 0.03 0.00 | 0.06 0.04 | 2.87 2.87", "Si4 | 0.65 3.18 0.26 | -0.03 -0.02 -0.01 | -0.05 0.04 | 2.87 2.87", "Si5 | -2.45 -0.38 2.75 | 0.02 0.01 -0.02 | 0.06 0.04 | 2.88 2.88", "Si6 | -2.46 3.18 0.25 | 0.03 -0.02 -0.01 | -0.04 0.03 | 2.87 2.87", "Si7 | -0.92 2.29 -2.30 | 0.00 0.00 0.04 | -0.04 0.04 | 2.89 2.88", "Si8 | -3.99 0.53 0.24 | 0.03 -0.01 0.00 | 0.05 0.03 | 2.87 2.87"]}, "curves_in_HSE06": {"columns": "x | Q in u½Å | the cell's energy in eV above its own minimum, of F_C–v_Si(+2) | of F_C–v_Si(+1). Brackets mark a point that the curve leaves out, as one charge's electrons are changing their state there or before it, and a dash one that wasn't obtained.", "points": ["-3.72 | -2.78 | 2.597 | 4.064", "-2.73 | -2.04 | 1.400 | 2.559", "-1.79 | -1.34 | 0.601 | 1.439", "-0.87 | -0.65 | 0.141 | 0.647", "0.00 | 0.00 | 0.000 | 0.185", "0.25 | 0.19 | 0.012 | 0.104", "0.50 | 0.37 | 0.046 | 0.046", "0.75 | 0.56 | 0.104 | 0.012", "1.00 | 0.75 | 0.185 | 0.000", "1.87 | 1.40 | 0.639 | 0.139", "2.80 | 2.09 | 1.417 | 0.598", "3.76 | 2.81 | 2.505 | 1.397", "4.78 | 3.57 | 3.930 | 2.596"]}, "host_crystal": {"primitive_cell_Å": ["3.0779 0.0000 0.0000", "-1.5390 2.6655 0.0000", "0.0000 0.0000 10.0772"], "supercell_matrix": [[0, 4, 0], [2, -1, -1], [-5, -2, 0]], "nearest_image_Å": 12.3, "means_over_directions_in_r²SCAN": {"optical_permittivity": 6.64, "static_permittivity": 10.0, "mean_longitudinal_optical_phonon_meV": 121}, "masses_of_one_band_and_valley_in_HSE06": {"electron": {"density_of_states": 0.35, "harmonic_mean": 0.34}, "hole": {"density_of_states": 1.6, "harmonic_mean": 0.68}}}, "notes_on_the_results": {"notes_with_values_in_HSE06_unless_they_name_another_method": ["F_C–v_Si(+2) has opposed moments, and may be a broken-symmetry stand-in for its true spin state."]}, "run_times": ["HSE06 relaxation and search for lower electronic states in our DFT code, 3 runs (159 atoms): 27 to 35 s each on one H200.", "HSE06 in our DFT code: both charges' relaxations, the points of both curves, and the searches for lower electronic states (159 atoms): 257 s on one H200.", "HSE06 relaxation of the perfect supercell, and band edges in the primitive cell, in our DFT code (160 atoms): 17 s on one H200.", "HSE06 electron–phonon couplings with the band edges in our DFT code (159 atoms): 94 s on one H200.", "DD-r²SCAN in our DFT code: both charges' relaxations, the points of both curves, and the searches for lower electronic states (159 atoms): 300 s on one H200.", "DD-r²SCAN relaxation of the perfect supercell, and band edges in the primitive cell, in our DFT code (160 atoms): 17 s on one H200.", "HISS in our DFT code: both charges' relaxations, the points of both curves, and the searches for lower electronic states (159 atoms): 251 s on one H200.", "HISS relaxation of the perfect supercell, and band edges in the primitive cell, in our DFT code (160 atoms): 24 s on one H200.", "r²SCAN in our DFT code: both charges' relaxations, the points of both curves, and the searches for lower electronic states (159 atoms): 908 s on 32 vCPUs (AMD EPYC).", "r²SCAN relaxation of the perfect supercell, and band edges in the primitive cell, in our DFT code (160 atoms): 28 s on 32 vCPUs (AMD EPYC)."]}